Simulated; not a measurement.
{"formula": "CuMn5O12", "space_group": "C2/m", "property": "effective masses", "method": {"name": "r²SCAN+U+rVV10 without spin–orbit coupling or phonons, as the bare bands' conductivity masses, averaged over each edge's carriers at 300 K", "program": "The DFT code and BoltzTraP2 26.3.1"}, "notes": ["The layers lie in the ab plane.", "A carrier's mass is the harmonic mean over directions.", "The distance to the next band is the least at one k-point, among the states within 0.1 eV of the edge.", "A density-of-states mass is that of one band with both spins which would hold as many carriers.", "The moments are held in their order, which a real crystal may have lost at 300 K. Another order, even of nearly the same energy, can halve or double a heavy mass.", "Values are capped at 50 mₑ. A heavier mass is only rough, and the interpolation's noise can make it far too light.", "The calculated cell is nearly 3 copies of a smaller one. That folds the bands, so the next band can be the same one, brought from another wavevector.", "These masses can depend strongly on the U, and with the same U two codes differed by a quarter in one of our tests. Real carriers in such a crystal may hop as small polarons, which are left out.", "The remaining notes are on the crystal's structure and ground state.", "r²SCAN binds monovalent Cu in oxides too weakly against divalent Cu and the metal, by about 0.1 eV for each Cu atom in our test against measurement. So it makes Cu₂O unstable against CuO and Cu, though the real one is stable.", "r²SCAN+U+rVV10 can choose the wrong magnetic order, or give one to a crystal that really has none."], "caution": "Some of these results are doubtful; see the notes after them.", "structure": {"cell": {"a": 4.943, "b": 8.627, "c": 8.907, "beta": 80.06}, "sites": [["Cu", "2a", 0, 0, 0], ["Mn", "2d", 0, 0.5, 0.5], ["Mn", "4g", 0, 0.3314, 0], ["Mn", "4h", 0, 0.1666, 0.5], ["O", "4i", 0.1326, 0, 0.6076], ["O", "4i", 0.2916, 0, 0.1053], ["O", "8j", 0.1327, 0.3335, 0.6078], ["O", "8j", 0.2064, 0.1706, 0.8901]], "relaxed_in": "r²SCAN+U+rVV10 (U = 1.7 eV on Mn)", "starting_structure": "a calculated one from the Alexandria database"}, "values": {"electron_mass_mₑ": 5.3, "electron_masses_by_direction_mₑ": {"along b": 2.4, "along a": 7.4, "normal to the ab plane": "over 50"}, "electron_mass_within_layers_mₑ": 3.6, "electron_density_of_states_mass_mₑ": 5.7, "effective_density_of_conduction_states_at_300_K_per_cm3": 3.4e+20, "distance_to_the_next_conduction_band_of_its_spin_eV": 2.21, "distance_to_the_conduction_bottom_of_the_other_spin_eV": 0.51, "hole_mass_mₑ": 7.4, "hole_masses_by_direction_mₑ": {"along a": 2.7, "along b": 35, "normal to the ab plane": "over 50"}, "hole_mass_within_layers_mₑ": 5.1, "hole_density_of_states_mass_mₑ": 6.6, "effective_density_of_valence_states_at_300_K_per_cm3": 4.2e+20, "distance_to_the_next_valence_band_of_its_spin_eV": 0.35, "distance_to_the_valence_top_of_the_other_spin_eV": 0.16}, "ground_state": {"method": "r²SCAN+U+rVV10", "program": "dft", "energy_above_hull_meV_per_atom": 126, "magnetic_order": "ferrimagnetic", "kind_of_order_is_decided_in_this_method": false}, "notes_on_the_results": {"notes": ["Electrons: 2.36 mₑ along b, 7.42 along a and 160 normal to the ab plane, with a harmonic mean of 5.31. Within the layers the mass runs from 2.36 mₑ along b to 7.43 along a, with a harmonic mean of 3.58. Their density-of-states mass, that of one band with both spins which would hold as many carriers as all their valleys do, is 5.71 mₑ. At the edge's own wavevector, the next band of its spin lies 2.38 eV higher. Among the states within 0.1 eV of the edge, that vertical distance falls to about 2.21 eV. The other spin's edge lies about 0.51 eV higher.", "Holes: 2.73 mₑ along a, 35.3 along b and 79 normal to the ab plane, with a harmonic mean of 7.37. Within the layers the mass runs from 2.73 mₑ along a to 35.3 along b, with a harmonic mean of 5.08. Their density-of-states mass, that of one band with both spins which would hold as many carriers as all their valleys do, is 6.58 mₑ. At the edge's own wavevector, the next band of its spin lies 0.78 eV lower. Among the states within 0.1 eV of the edge, that vertical distance falls to about 0.35 eV. The other spin's edge lies about 0.16 eV lower.", "The gap of these bands, 0.34 eV, is well under HSE06's, 1.38, but HSE06 can overstate the gaps of such compounds, so either may be the nearer.", "The real crystal may be a metal, without these band edges.", "The remaining notes are on the crystal's structure and ground state.", "The magnetic order is undecided, since the lowest states are too close to rank with confidence.", "The crystal has moments on Cu, which has no U, and in our tests on such compounds the gap in r²SCAN+U+rVV10 was typically a third of HSE06's."], "on_the_method": {"known_error": "We have no test on magnets or on bands as narrow as its electrons' and holes', whose masses depend strongly on the functional and the U, and whose real carriers often hop as small polarons."}}, "run_times": {"this_property": ["r²SCAN+U+rVV10 single point with band energies, 6 runs (18 atoms, 240 k-points, spin-polarised): from 22 s (bands at 93 k-points) to 82 s (bands at 240 k-points) on 16 vCPUs (AMD EPYC), summing to 4.4 min.", "BoltzTraP2, band interpolation and Boltzmann transport (18 atoms, 6 bands, 589 irreducible k-points): 9 s on 4 vCPUs (Intel Xeon).", "Together these used 70 vCPU-minutes."]}}